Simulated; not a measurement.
{"formula": "Lu2O2S", "space_group": "P-3m1", "property": "elastic stiffness", "method": {"name": "r²SCAN, from the stresses under strains of about 1% with the atoms relaxed, at 0 K", "program": "dft", "known_error": "In our tests of r²SCAN on semiconductors and insulators without moments, the bulk modulus was typically 6% from the measured one (167 crystals), and the shear modulus 4%, mostly too high (57)."}, "notes": ["The constants are the independent ones, in Voigt's notation, with x along a and y in the plane of a and b.", "The first three moduli are a polycrystal's, as Hill's means of Reuss's and Voigt's bounds, and they give the sound speeds and the Debye temperature. The hydrostatic bulk modulus is a single crystal's, in the limit of zero pressure. The minimum conductivity is Cahill's estimate of what vibrations alone would carry in the same solid fully disordered, at high temperature, and isn't the crystal's.", "An elastically stable crystal can still have unstable vibrations.", "The remaining notes are on the crystal's structure and ground state.", "The gap in r²SCAN is typically 20 to 30% too narrow, by our tests."], "values": {"bulk_modulus_GPa": 137, "shear_modulus_GPa": 76.3, "young_modulus_GPa": 193, "poisson_ratio": 0.27, "elastically_stable": true, "elastic_constants_GPa": {"C11": 233, "C12": 99.1, "C13": 84.9, "C33": 229, "C44": 89.0, "C14": 9.7}, "density_g_per_cm3": 8.95, "hydrostatic_bulk_modulus_GPa": 137, "bulk_modulus_bounds_GPa": [137, 137], "shear_modulus_bounds_GPa": [75.1, 77.4], "universal_anisotropy_index": 0.15, "bulk_over_shear_modulus": 1.8, "young_moduli_along_x_y_z_GPa": [177, 177, 185], "linear_compressibilities_along_x_y_z_per_TPa": [2.34, 2.34, 2.64], "longitudinal_sound_speed_km_per_s": 5.16, "transverse_sound_speed_km_per_s": 2.92, "mean_sound_speed_km_per_s": 3.25, "debye_temperature_K": 389, "minimum_lattice_thermal_conductivity_W_per_m_K": 0.99}, "measured": ["Measured: density 8.9 g/cm³.", "Measured: density 9.02 g/cm³ (hexagonal)."], "structure": {"cell": {"a": 3.699, "c": 6.479}, "sites": [["Lu", "2d", "1/3", "2/3", 0.283], ["O", "2d", "1/3", "2/3", 0.6294], ["S", "1a", 0, 0, 0]], "relaxed_in": "r²SCAN", "starting_structure": "a calculated one from the Materials Project"}, "ground_state": {"method": "r²SCAN", "program": "dft", "energy_above_hull_meV_per_atom": 0, "magnetic_order": "none"}, "run_times": {"this_property": ["r²SCAN relaxation in a fixed cell for the elastic constants, 4 runs (5 atoms, 288 k-points, 4 steps): 13 to 37 s each on 4 vCPUs (Intel Xeon), summing to 83 s."]}}